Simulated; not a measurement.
{"formula": "CsBr", "space_group": "Pm-3m", "property": "the band gap in LAK, TASK, mTASK or HLE17, semilocal stand-ins for a hybrid", "method": {"name": "a meta-GGA made for gaps, starting from the crystal as relaxed in r²SCAN+rVV10", "program": "VASP 6.6.1", "settings": {"functional": "HLE17"}, "run_in": "HLE17", "in_general": "Each meta-GGA is self-consistent on the ground state's structure and magnetic order, without spin–orbit coupling. In our tests against measured gaps, mean errors for s–p semiconductors and wide-gap insulators were: TASK +0.1 and −0.5 eV, mTASK +0.4 and +0.5, LAK −0.2 and −2.4, HLE17 −0.3 and −1.7, and r²SCAN −0.6 and −2.5. All were low for oxides with empty d shells, and TASK averaged −0.7 in oxides and fluorides. VASP gives the levels, and our own scripts find the band edges. Any check in GPAW calls Libxc through a wrapper of our own for LAK and HLE17, and makes some of its PAW files afresh.", "caveats": ["HLE17's authors scaled its exchange and correlation empirically, partly to match semiconductors' measured band gaps, and this crystal may have been among those used."]}, "structure": {"cell": {"a": 4.261}, "sites": [["Cs", "1a", 0, 0, 0], ["Br", "1b", 0.5, 0.5, 0.5]], "relaxed_in": "r²SCAN+rVV10", "starting_structure": "a measured one from the Crystallography Open Database"}, "values": {"band_gap_in_HLE17_in_eV": 6.04, "excess_of_the_least_direct_gap_over_the_band_gap_in_HLE17_in_eV": 0.01}, "notes_on_the_results": {"notes": ["Band gap in HLE17, by VASP, on the structure that r²SCAN+rVV10 gave: 6.04 eV, indirect, from M to Γ. The least direct gap is 6.05 eV, at Γ.", "Band gap in r²SCAN+rVV10 itself, by our DFT code in the ground state: 5.29 eV, direct, at Γ."]}, "run_times": {"this_calculation": ["VASP, HLE17 ground state and band-edge search (2 atoms, 108 k-points): 24 s on 16 vCPUs (Intel Xeon)."]}}